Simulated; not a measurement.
{"formula": "TiNbWZn", "space_group": "P4mm", "property": "plasma frequency and Fermi velocity", "method": {"name": "r²SCAN", "program": "The DFT code and BoltzTraP2 26.3.1", "known_error": "In our tests on 28 metals, its plasma frequencies missed the measured ones by 13% in the median and were mostly too high, most of all in the magnets Fe and FeSn, at 1.7 and 2.6 times the measured."}, "notes": ["BoltzTraP2 interpolated the bands from 720 irreducible k-points. The sums over the Fermi surface are at 300 K, without spin–orbit coupling. The plasma frequency is Drude's, unscreened. All electrons are taken to have one mean free path λ, which isn't calculated. Correlations that make electrons heavier are left out."], "structure": {"cell": {"a": 3.263, "c": 6.053}, "sites": [["Ti", "1a", 0, 0, 0], ["Nb", "1a", 0, 0, 0.4901], ["W", "1b", 0.5, 0.5, 0.2474], ["Zn", "1b", 0.5, 0.5, 0.7557]], "relaxed_in": "r²SCAN", "starting_structure": "a calculated one from the Alexandria database"}, "values": {"plasma_frequency_eV": 3.9, "rms_fermi_velocity_1e5_m_per_s": 3.28, "resistivity_times_mean_free_path_1e-16_ohm_m2": 11.4, "lowest_plasma_frequency_eV": 3.57, "highest_plasma_frequency_eV": 4.06, "resistivity_times_mean_free_path_along_best_axis_1e-16_ohm_m2": 10.2, "resistivity_times_mean_free_path_along_worst_axis_1e-16_ohm_m2": 15.1}, "ground_state": {"method": "r²SCAN", "program": "dft", "energy_above_hull_meV_per_atom": 68, "magnetic_order": "none"}, "notes_on_the_results": {"notes": ["The plasma frequency is 4.06 eV in the ab plane and 3.57 along c, with a root mean square of 3.90. On their own k-mesh, these sums have 0.88 states per eV and atom at the Fermi level.", "The resistivity times λ is 10.2 × 10⁻¹⁶ Ω m² in the ab plane and 15.1 along c, with a harmonic mean of 11.4."]}, "run_times": {"this_property": ["r²SCAN single point with band energies, 5 runs (4 atoms, 648 k-points): from 7 s (bands at 126 k-points) to 23 s (bands at 720 k-points) on 4 vCPUs (AMD EPYC), summing to 78 s.", "BoltzTraP2, band interpolation and Boltzmann transport, 3 runs (4 atoms, 5 bands): from 5 s (126 irreducible k-points) to 9 s (720 irreducible k-points) on 4 vCPUs (AMD EPYC), summing to 20 s.", "Together these used 6.5 vCPU-minutes."]}}